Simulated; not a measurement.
{"formula": "Y2CoRhAl", "space_group": "Imm2", "property": "magnetic ground state among collinear orders", "method": {"name": "r²SCAN", "program": "dft", "known_error": "On metals of V to Ni other than oxides and halides in our tests, it told rightly whether a magnet has a net moment or is an antiferromagnet in 82 of 96, made strong magnets' net moments 14% too large on average, and gave moments to 13 of 22 that have no magnetic order. Its competing phases and elements may have used any of our builds. Put on one zero, their energies agreed within 0.13 meV per atom in nine of ten, but about one magnetic run in fifty ended in another state."}, "notes": ["The moments are spins alone, and a site's is that within a sphere whose radius is about 0.4 of its atom's shortest bond.", "r²SCAN puts the magnetic metals Cr, Fe and Co too low in energy beside many of their compounds, so one that has been made can seem unstable, most of all where that element is among its competing phases.", "Plain r²SCAN's moments in the antiferromagnetic metals that we tested were about right where the measured ones are large, but 1 to 2 μB too high where those are about 2 μB or less. Plain r²SCAN also gives moments, small or large, to many metals that have no magnetic order."], "caution": "Some of these results are doubtful; see the notes after them.", "structure": {"cell": {"a": 4.015, "b": 8.463, "c": 5.718}, "sites": [["Y", "4d", 0, 0.3009, 0], ["Co", "2a", 0, 0, 0.2525], ["Rh", "2a", 0, 0, 0.7368], ["Al", "2b", 0, 0.5, 0.5101]], "relaxed_in": "r²SCAN", "starting_structure": "a calculated one from the Open Quantum Materials Database"}, "values": {"magnetic_order": "antiferromagnetic", "kind_of_order_is_decided_in_this_method": true, "net_moment_μB_per_formula_unit": 0.0, "site_moments_μB": {"Y": [0.04, -0.04], "Co": [1.04, -1.04], "Rh": [0.04, -0.04]}, "list_of_orders": [{"order": "the ground state's order (spins opposed in all of the Co–Co pairs at 4.03 Å and all at 5.69 Å)", "energy_meV_per_magnetic_atom": -22}, {"order": "spins opposed in all of the Co–Co pairs at 4.03 Å and none at 5.69 Å (0.8 μB on Co)", "energy_meV_per_magnetic_atom": -9.9}, {"order": "no moments", "energy_meV_per_magnetic_atom": 0}]}, "ground_state": {"method": "r²SCAN", "program": "dft", "energy_above_hull_meV_per_atom": 38}, "notes_on_the_results": {"notes": ["By their coarse meshes of k-points, the list's energies can be several meV off.", "Spins are opposed in all of the Co–Co pairs at 4.02 Å and in half at 5.49 Å. The spins form alternating (101) layers, 3.3 Å apart. Only some starts reach its moments, and DFT often gives such a metal moments that the real one lacks, so this one's may not be real.", "This is the lowest state found from eight collinear starts. The list's distances and energies, per Co, are from rougher runs with fewer k-points, on the structure relaxed from parallel spins. With the two compared states relaxed and with the full k-points, this state lies 25 meV per Co below the state without moments."]}}